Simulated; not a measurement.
{"formula": "Y3Mg3Ir2Cu", "space_group": "P-62m", "property": "electric field gradients and quadrupole couplings", "method": {"name": "r²SCAN", "program": "dft", "known_error": "These runs use's own PAW data, which differ from the ground state's."}, "notes": ["The gradients are for atoms at rest. Vzz is the tensor's principal value of largest size. A coupling is the size of eQVzz/h, for the isotope's tabulated quadrupole moment Q (Stone, IAEA, INDC(NDS)-0833, 2021).", "Spin–orbit coupling is left out, which can move the gradients at and beside Ir. In our tests it moved some heavy elements' by next to nothing, and Bi's in Bi₂Se₃ by over half."], "caution": "Some of these results are doubtful; see the notes after them.", "values": {"sites": {"Y": {"Vzz_1e21_V_per_m2": 5.24, "asymmetry": 0.58}, "Mg": {"Vzz_1e21_V_per_m2": -0.64, "asymmetry": 0.32, "isotope": "25Mg", "quadrupole_coupling_size_MHz": 3.09, "highest_NQR_line_MHz": 0.91}, "Ir": {"Vzz_1e21_V_per_m2": 15.9, "asymmetry": 0.0, "Vzz_axis": "along c", "isotope": "191Ir", "quadrupole_coupling_size_MHz": 314, "highest_NQR_line_MHz": 157}, "Cu": {"Vzz_1e21_V_per_m2": 1.39, "asymmetry": 0.0, "isotope": "63Cu", "quadrupole_coupling_size_MHz": 7.41, "highest_NQR_line_MHz": 3.7}}}, "structure": {"cell": {"a": 7.339, "c": 3.975}, "sites": [["Y", "3f", 0.4177, 0, 0], ["Mg", "3g", 0.7543, 0, 0.5], ["Ir", "2d", "1/3", "2/3", 0.5], ["Cu", "1a", 0, 0, 0]], "relaxed_in": "r²SCAN", "starting_structure": "a calculated one from the Open Quantum Materials Database"}, "ground_state": {"method": "r²SCAN", "program": "dft", "energy_above_hull_meV_per_atom": 0, "magnetic_order": "none"}, "notes_on_the_results": {"notes": ["By Löwdin's projections in the DFT code, Ir's d orbitals hold 8.39 electrons, and dxy + dx²−y² − (dxz + dyz)/2 − dz² is +0.02, with z along the axis of Vzz. These counts move charge from anions to cations, so they compare only between sites with like neighbours, and to about 0.03 electron. A positive imbalance makes Vzz more positive, but uneven p orbitals, which aren't counted, often outweigh it.", "The gradient at Ir is less sure than the known error says.", "At Y, Mg and Cu, a coarser mesh of k-points may change the gradient by up to a quarter, or by 0.04 × 10²¹ V/m² where it is small."]}, "run_times": {"this_property": ["r²SCAN single point with electric field gradients (9 atoms, 2,541 k-points): 76 s on 4 vCPUs (Intel Xeon).", "r²SCAN single point with electric field gradients on a coarser k-mesh as a check (9 atoms, 1,296 k-points): 99 s on 4 vCPUs (Intel Xeon).", "r²SCAN single point (9 atoms, 637 k-points): 29 s on 4 vCPUs (AMD EPYC).", "Together these used 14 vCPU-minutes."]}}